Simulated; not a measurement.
{"formula": "Pt6Zn5Si", "space_group": "Immm", "property": "optical response and colour of a metal", "method": {"name": "r²SCAN", "program": "dft", "known_error": "In our tests on 21 metals, its reflectance near 633 nm missed the measured one by 4 percentage points in the median, but by 19 to 28 in copper, TiN and AuAl₂, and in an earlier test by 38 in VN."}, "notes": ["The spectrum is that of independent particles, without local fields or spin–orbit coupling. The free electrons' damping isn't calculated, but taken as 0.1 eV. The transitions between bands are smeared by 0.1 eV, and their lifetimes, which would smooth peaks and dips, are left out.", "A reflectance is a flat surface's at normal incidence, and the colour is that of its mirror reflection in daylight. They and ε are means over polarisations. The film is free-standing and has that mean ε, and the sunlight is AM1.5G. The sphere is far smaller than the wavelength, and a value for a range is a mean over photon energy.", "The lowest plasmon is taken as the first energy at which ε₁ rises through zero with an ε₂ under 2, or under 5 if that zero is sharp. The strongest peak of energy loss can lie far higher. Over 8 eV ε₁ often grazes zero, so the plasmon can be many eV wide, and another zero could have counted. Its energy hasn't been tested against measurement."], "structure": {"cell": {"a": 4.034, "b": 7.018, "c": 11.955}, "sites": [["Pt", "4g", 0, 0.2818, 0], ["Pt", "8l", 0, 0.2325, 0.3369], ["Zn", "2b", 0, 0.5, 0.5], ["Zn", "4i", 0, 0, 0.1549], ["Zn", "4j", 0.5, 0, 0.3141], ["Si", "2c", 0.5, 0.5, 0]], "relaxed_in": "r²SCAN", "starting_structure": "a calculated one from the Alexandria database"}, "values": {"unscreened_plasma_energy_of_free_electrons_eV": 6.45, "least_unscreened_plasma_energy_over_polarisations_eV": 5.35, "polarisation_of_plasmon_and_onset": "along b", "lowest_plasmon_eV": 17.94, "interband_onset_eV": null, "reflectance_percent": {"450 nm": 45, "550 nm": 52, "633 nm": 58, "650 nm": 59}, "permittivity_at_633_nm": {"ε1": -5.8, "ε2": 12}, "interband_ε2": {"0.5 eV": 27, "0.75 eV": 22, "1 eV": 38, "1.25 eV": 25, "1.5 eV": 17, "2 eV": 12, "3 eV": 12, "5 eV": 6.7}, "plasmonic_quality_−ε1/ε2_at_633_nm": 0.46, "colour_CIELAB": {"L*": 78, "a*": 2, "b*": 8, "C*": 8}, "sunlight_absorbed_by_an_opaque_piece_percent": 37, "daylight_through_a_10_nm_film_percent": 36, "width_of_hyperbolic_range_eV": 0.0, "absorption_of_a_small_sphere_in_water_um2_per_um3": {"400 to 700 nm": 19, "700 to 1350 nm": 5.4}, "mean_interband_ε2_from_800_to_2500_nm": 26}, "ground_state": {"method": "r²SCAN", "program": "dft", "energy_above_hull_meV_per_atom": 24, "magnetic_order": "none"}, "notes_on_the_results": {"notes": ["The free electrons' plasma energy is 6.45 eV (6.0 along a, 7.8 along b and 5.3 along c). The plasmon is given for light polarised along b, where the crystal conducts best. That polarisation's ε₁ first rises through zero at 4.86 eV, but with an ε₂ of 5.4 that is too damped to count as a plasmon. The lowest zero that is sharp, or has little loss, is the plasmon at 17.94 eV.", "Up to 8 eV, the mean ε₂ of the transitions between bands has a local peak of 38 at 1.0 eV. For light polarised along b, the ε₂ of the transitions between bands is already over 1 at 0.3 eV, the lowest energy that is looked at, so no onset is given. A clear window, in which it stays under 1 just above the plasmon, is looked for only where the plasmon lies under 5 eV.", "At 633 nm, by axis, ε is −0.99 + 13i along a, −15 + 11i along b and −1.1 + 13i along c. Depending on the polarisation, it reflects 49% along a, 77% along b and 49% along c, a contrast of 28 points.", "The absorption of a small sphere of it in water has no strong, clear peak between 0.5 and 5 eV, but rises to 58 μm² per μm³ by 5 eV. The sphere's plasmon needs ε₁ near −3.5 and a small ε₂.", "From 2.09 eV to 4.85 eV, ε₁ is negative for one polarisation and positive for another, and that is the widest of several such stretches. But to count as hyperbolic it has to be larger in size than ε₂ in both, and no such range is 0.05 eV wide. Within that stretch it comes nearest at 2.84 eV, where ε is 2.9 + 13i along a, −2.6 + 8.8i along b and 3.3 + 12i along c."]}, "run_times": {"this_property": ["r²SCAN single point with independent-particle optics (12 atoms, 432 k-points, 171 bands, k·p interpolation between the k-points): 2.8 min on 4 vCPUs (AMD EPYC)."]}}